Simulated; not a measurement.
{"formula": "Cu2InAlTe4", "space_group": "I-4", "property": "Pockels effect", "method": {"name": "r²SCAN perturbation theory for χ⁽²⁾, the Raman tensors and the Born charges, and r²SCAN+rVV10 finite displacements for the vibrations at Γ, in a clamped cell at 0 K and at low optical frequency", "program": "The DFT code, with our own scripts for combining those by Veithen, Gonze and Ghosez's formula", "known_error": "In our tests on three crystals whose gaps in r²SCAN are under 1.5 eV, CdSe's r was 0.9 times the measured one, GaAs's 1.4 times, and CuCl's had the wrong sign."}, "notes": ["r is in Voigt's notation, with x, y and z along a, b and c. Symmetry gives the entries that aren't listed, and all change sign in the inverted crystal.", "Each largest value is over all polarisations of the light and directions of the field. The field's sense, which isn't given, is the one that makes r positive, and its parts' signs follow that.", "A field E changes the refractive index n by −n³rE/2.", "Copper's filled 3d levels lie too high in r²SCAN, which often makes the gap far too narrow, so the electrons' response may be several times too large.", "The values leave out spin–orbit coupling.", "The remaining notes are on the crystal's structure and ground state.", "r²SCAN+rVV10 puts Cu's and Ag's filled d levels too high, so such a compound's gap is typically 0.6 to 1.1 eV too narrow, and can close.", "With spin–orbit coupling a gap in r²SCAN+rVV10 is usually too narrow, so it needn't be nearer the real one than the gap without."], "structure": {"cell": {"a": 6.106, "c": 12.182}, "sites": [["Cu", "2a", 0, 0, 0], ["Cu", "2c", 0, 0.5, 0.25], ["In", "2b", 0, 0, 0.5], ["Al", "2d", 0, 0.5, 0.75], ["Te", "8g", 0.2286, 0.2372, 0.1303]], "relaxed_in": "r²SCAN+rVV10", "starting_structure": "a calculated one, made by putting other elements into a structure from the Materials Project or the Crystallography Open Database and relaxing it with the learned potential PET-OMat"}, "values": {"largest_r_pm_per_V": 5.12, "largest_n3r_pm_per_V": 159, "largest_n3r_over_the_permittivity_along_the_field_pm_per_V": 13.5, "of_the_largest_r": {"light_polarised": "at θ = 55° from z and φ = −41° from x", "field": "at θ = 54° from z and φ = −41° from x", "electrons_part_pm_per_V": 4.51, "ions_part_pm_per_V": 0.61, "clamped_permittivity_along_the_field": 11.7, "vibrations_that_give_most": [{"frequency_cm-1": 67, "part_pm_per_V": 0.23, "kinetic_energy": "43% on Te, 33% on In and 23% on Cu"}, {"frequency_cm-1": 168, "part_pm_per_V": 0.17, "kinetic_energy": "42% on Cu, 40% on Te and 17% on In"}, {"frequency_cm-1": 167, "part_pm_per_V": 0.16, "kinetic_energy": "52% on Cu and 46% on Te"}]}, "r_pm_per_V": {"r63": -4.41, "r41": -4.37, "r13": 0.65, "r51": 0.62}, "electrons_parts_pm_per_V": {"r63": -3.76, "r41": -3.86, "r13": 0.77, "r51": 0.79}, "ions_parts_pm_per_V": {"r63": -0.65, "r41": -0.51, "r13": -0.12, "r51": -0.18}, "refractive_indices_for_light_polarised": {"across c": 3.155, "along c": 3.114}}, "ground_state": {"method": "r²SCAN+rVV10", "program": "dft", "energy_above_hull_meV_per_atom": 2, "magnetic_order": "none"}, "notes_on_the_results": {"notes": ["The electrons' response keeps r²SCAN's own gap, which is about 1.0 eV on its k-mesh, though a mesh can miss the band edges. The cell is clamped, as above its acoustic resonances, so the part that a piezoelectric strain adds is left out.", "The product n³r is largest for about the same light and field as r.", "The ratio of n³r to the clamped permittivity along the field is largest for about the same light and field as r."]}, "run_times": {"this_property": ["r²SCAN DFPT Raman tensors and χ⁽²⁾ with their ground state (8 atoms, 4×4×4 k-mesh, 9×9×9 k-mesh for the density and further k-points of its own for the field's response): 15 min on 16 vCPUs (AMD EPYC).", "r²SCAN+rVV10 finite-difference Γ-point phonons with their ground state (8 atoms, 5×5×5 k-mesh): 82 s on 16 vCPUs (AMD EPYC).", "r²SCAN DFPT permittivity and Born charges with their ground state (8 atoms, 5×5×5 k-mesh, 7×7×7 k-mesh for the density and further k-points of its own for the field's response): 54 s on 16 vCPUs (AMD EPYC).", "Together these used 4.7 vCPU-hours."]}}